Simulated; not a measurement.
{"formula": "Li2HfSe3", "space_group": "C2/m", "property": "refractive index and optical absorption", "method": {"name": "r²SCAN by independent particles, moved to HSE06's gap, without excitons, local fields, phonons or spin–orbit coupling", "program": "dft", "known_error": "In our tests on 54 crystals with direct gaps over 1.2 eV, it missed the refractive index measured below the gap by 3% on average, while Abbe numbers were about a quarter too high, and absorption near the edge was often only half the measured."}, "notes": ["The onsets share the error of HSE06's gap. In our tests on 150 semiconductors to which it gave 1 to 4 eV, HSE06 missed the measured gap by 0.3 eV on average, and was up to about 1 eV too narrow in ionic ones.", "Coordinates of k are in the reciprocal axes of the conventional cell.", "The remaining notes are on the crystal's structure and ground state.", "The gap in r²SCAN is typically 20 to 30% too narrow, by our tests.", "With spin–orbit coupling a gap in r²SCAN is usually too narrow, so it needn't be nearer the real one than the gap without."], "structure": {"cell": {"a": 6.681, "b": 11.568, "c": 6.753, "beta": 109.34}, "sites": [["Li", "2a", 0, 0, 0], ["Li", "2d", 0, 0.5, 0.5], ["Li", "4g", 0, 0.332, 0], ["Hf", "4h", 0, 0.1668, 0.5], ["Se", "4i", 0.234, 0, 0.7434], ["Se", "8j", 0.2468, 0.173, 0.2597]], "relaxed_in": "r²SCAN", "starting_structure": "a calculated one from the Alexandria database"}, "values": {"refractive_index_at_long_wavelengths": 2.69, "electronic_permittivity": 7.22, "refractive_index_at_589_nm": 3.0, "refractive_index_at_589_nm_by_polarisation": {"perpendicular to the ab plane": 2.81, "along b": 3.09, "along a": 3.09}, "birefringence_at_long_wavelengths": 0.161, "birefringence_at_589_nm": 0.282, "abbe_number": null, "onset_of_direct_absorption_at_1_per_μm_eV": 2.69, "onset_above_band_gap_eV": 0.66, "onset_of_direct_absorption_at_10_per_μm_eV": 2.86, "direct_absorption_at_589_nm_per_μm": 0, "efficiency_of_an_ideal_solar_cell_0.5_μm_thick_by_direct_absorption_percent": 7.1}, "ground_state": {"method": "r²SCAN", "program": "dft", "energy_above_hull_meV_per_atom": 0, "magnetic_order": "none"}, "notes_on_the_results": {"notes": ["Every transition is moved up by 0.40 eV, which makes the least direct gap 2.11 eV, as in HSE06. The band gap in HSE06 is 2.02 eV, and without phonons nothing is absorbed between the two.", "The transition across r²SCAN's least direct gap, at the zone-boundary point k = (0, 1, 0), is forbidden or nearly so: its Kane energy 2|p|²/m is under 0.01 eV. The first transition at that point whose mean Kane energy is 1 eV or more lies 0.57 eV higher.", "Direct absorption that is under 1 per μm, but can still matter in a thick piece, begins at the least direct gap of 2.11 eV.", "The polarisations' onsets lie close together: their spread, from where one reaches 1 per μm to where all do, is 0.07 eV.", "Up to 9 eV, the mean ε₂, smoothed by 0.1 eV, has peaks of 9.1 at 3.1 eV, 10 at 3.7 eV, 8.6 at 6.2 eV and 9.3 at 7.4 eV.", "The mean index rises by 0.4027 from 656 to 486 nm, for an Abbe number of 5.0, which doesn't count, since the crystal absorbs at or near those wavelengths.", "Sunlight (AM1.5G) offers 14.0 mA/cm² above the band gap of 2.02 eV, of which a film 500 nm thick on a mirror, with no reflection at its front, absorbs 4.6 by direct transitions. With only the radiative loss of a perfect absorber with that gap, a film's efficiency would be 7.1%.", "Spin–orbit coupling, which is left out, narrows the band gap by 0.17 eV, but hardly changes the least direct one. The absorption at 589 nm could then be much stronger."]}, "run_times": {"this_property": ["HSE06 single point with band energies (12 atoms, 36 k-points, bands at 2 k-points): 21 s on 16 vCPUs (Intel Xeon).", "r²SCAN single point with independent-particle optics (12 atoms, 84 k-points, 138 bands, k·p interpolation between the k-points): 2.5 min on 4 vCPUs (Intel Xeon).", "r²SCAN single point with independent-particle optics (12 atoms, 84 k-points, 1 k-point for the optics, 30 empty bands): 35 s on 4 vCPUs (Intel Xeon).", "Together these used 18 vCPU-minutes."]}}